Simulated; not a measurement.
{"formula": "BaSi7N10", "space_group": "Pc", "property": "point defect", "of": {"defect": "P on Si's site", "site": ["Si", "2a", 0.4202, 0.0269, 0.3442]}, "method": {"name": "HSE06 supercell at one k-point, with the atoms held where r²SCAN left them after a search in PBEsol, and corrected for its size", "program": "VASP 6.6.1, with our DFT code for the band gap and the permittivities, and pydefect 0.10.1 for the correction", "known_error": "Twenty donors' levels were 0.13 eV from measured ones on average, but the eight deeper than 0.1 eV were 0.3 off and the worst 1.2."}, "notes": ["Only the nearest neighbours are listed, so longer bonds may be left out.", "The remaining notes are on the crystal's structure and ground state.", "The gap in r²SCAN is typically 20 to 30% too narrow, by our tests."], "caution": "Some of these results are doubtful; see the notes after them.", "values": {"host_band_gap_eV": 5.27, "stable_charges": [1, -1], "transition_levels": [{"charges": "+1/-1", "above_valence_band_eV": 3.78, "below_conduction_band_eV": 1.49}]}, "structure": {"cell": {"a": 6.873, "b": 6.718, "c": 9.626, "beta": 106.22}, "sites": [["Ba", "2a", 0.0003, 0.0947, 0.0009], ["Si", "2a", 0.1103, 0.3759, 0.3648], ["Si", "2a", 0.2932, 0.3655, 0.6798], ["Si", "2a", 0.4202, 0.0269, 0.3442], ["Si", "2a", 0.476, 0.3713, 0.9851], ["Si", "2a", 0.603, 0.0276, 0.6563], ["Si", "2a", 0.6635, 0.3814, 0.2888], ["Si", "2a", 0.8508, 0.3939, 0.5996], ["N", "2a", 0.0718, 0.3885, 0.5407], ["N", "2a", 0.2154, 0.159, 0.3417], ["N", "2a", 0.2559, 0.4156, 0.8487], ["N", "2a", 0.3913, 0.1324, 0.6963], ["N", "2a", 0.4616, 0.4629, 0.1487], ["N", "2a", 0.5137, 0.1171, 0.0003], ["N", "2a", 0.6379, 0.1307, 0.307], ["N", "2a", 0.6744, 0.4996, 0.9486], ["N", "2a", 0.8009, 0.1678, 0.6546], ["N", "2a", 0.881, 0.4223, 0.2352]], "relaxed_in": "r²SCAN", "starting_structure": "a calculated one from the Materials Project"}, "ground_state": {"method": "r²SCAN", "program": "our DFT code", "energy_above_hull_meV_per_atom": 0, "magnetic_order": "none"}, "notes_on_the_results": {"notes": ["Charges from +1 to −1 were calculated, in a supercell of 72 atoms whose images lie 9.6 Å apart. There, at one mean-value k-point, away from Γ, VASP relaxed 13 defect structures with PBEsol, and then, with r²SCAN, the best at each charge that the defect held. A relaxation stops, often at its first step in the second functional, once it is predicted to gain under 4 meV more in the first or 8 meV in the second, and that gain is counted. One that runs out of steps may have up to 50 meV left. The size correction (after Kumagai and Oba) uses a static permittivity of 10.6 to 13.8 by axis. Of three sites it is on the one that is lowest at a charge of +1, by 0.26 and 0.32 eV in PBEsol. Its other charges were started only there, and on another site its levels may differ. Of the seven sites that Si has, only three were calculated.", "VASP then ran HSE06 on three of the defect's structures and on the perfect cell, with the atoms held. Those are the states that were stable in r²SCAN or might become so, and the hybrid hasn't tested any other charge. The valence-band top is the perfect cell's highest level, moved by r²SCAN's step from its k-point to the true top, and the gap of 5.3 eV is HSE06's by our DFT code.", "As the Fermi level rises through the gap, the defect's charge goes from +1 to −1. (+1/−1) lies 3.78 eV above the valence-band top and 1.49 eV below the conduction-band bottom. It takes more than one electron at once (negative U), and there the charge 0 lies 0.60 eV higher.", "Counting from the valence-band top, the study from r²SCAN's energies, in the same gap, has (+1/−1) at 3.77 eV.", "At a charge of +1, it has 4 N at 1.57 to 1.69 Å, where Si had 4 N at 1.66 to 1.78 Å. At a charge of −1, it has 3 N at 1.65 to 1.74 Å, where Si had 4 N at 1.66 to 1.78 Å (of which 1 N is now 2.79 Å away), and lies 0.8 Å off the site.", "HSE06 often makes so wide a gap too narrow, by a few tenths of an eV or, in the widest, by over 2 eV, so levels may lie further from one edge or both than is given, and one just inside the true gap may be missed."]}, "run_times": {"this_property": ["Our DFT code, r²SCAN single point (36 atoms, 24 k-points): 26 s on 4 vCPUs (AMD EPYC).", "Our DFT code, HSE06 single point with band energies (36 atoms, 12 k-points, bands at 1 k-point): 98 s on 16 vCPUs (AMD EPYC).", "Our DFT code, r²SCAN single point with band energies (36 atoms, 48 k-points, bands at 4 k-points): 15 s on 16 vCPUs (AMD EPYC).", "Our DFT code, r²SCAN DFPT Γ-point phonons, permittivity and Born charges with their ground state (36 atoms, 24 k-points, further k-points of its own for the field's response): 1.8 min on 16 vCPUs (AMD EPYC).", "pydefect, finite-size charge corrections, 14 runs: 2 to 3 s each on 4 vCPUs, summing to 37 s.", "Its runs, timed or not, include those on the perfect crystal, and the semilocal search for the defect's structures."]}}